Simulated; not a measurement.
{"formula": "CaZrIrO6", "space_group": "P-31c", "property": "orbital make-up of the electronic states", "method": {"name": "r²SCAN, with Löwdin's projections of the states", "program": "our DFT code", "known_error": "In our tests on 61 crystals, our DFT code and VASP agreed within 0.05 eV on a centre and 1 point on a share nine times in ten, but another choice of orbitals often changes a share by 10 to 60% of itself, and typically moves a centre by 0.1 eV, or by 0.3 for an early metal's d and 0.7 for a metal's p."}, "notes": ["Our DFT code projects the states on free atoms' orbitals, made orthogonal by Löwdin's method, and our own script averages over energy, so counts and shares are approximate.", "A shell's centre is the mean energy of the middle 80% of its filled states, over all its element's atoms, and its marks are the means around their 10% and 90% points. Its count includes its share of the bonds, so a formally empty shell has one too.", "What a shell has below the lowest energy that is counted, as in the 2s bands of N, O and F, is left out, so its count can be short.", "Energies are from the valence-band top, and states are counted down to −12 eV. A shell may have gaps between its marks, so its centre is a mean and needn't be a level. Weight in a distant band can pull a mark far out, and the centre too.", "The shares of the highest filled and the lowest empty state are means over any states that are degenerate with them. Those within 0.3 eV can differ, since a flatter band nearby can outweigh that state.", "The rest of the states lies in shells that aren't named, such as most elements' outer s, or in no orbital, as between the atoms. Most metals' empty p shells aren't projected on, so their neighbours' counts and shares take in part of that weight.", "The empty d shell of Ca is projected on for the shares, and not for the counts.", "The d shell of Ca is wide enough to take in part of the neighbours' states, so its weight in the filled states can be too high.", "These states are calculated without spin–orbit coupling, which would split Ir 5d.", "The remaining notes are on the crystal's structure and ground state.", "With spin–orbit coupling a gap in r²SCAN is usually too narrow, so it needn't be nearer the real one than the gap without.", "The magnetic orders were compared without spin–orbit coupling, which is strong on Ir, and can change which is lowest.", "r²SCAN can choose the wrong magnetic order, or give one to a crystal that really has none."], "caution": "The crystal's structure or ground state is in some doubt; see the notes after the results.", "values": {"filled_shells": {"Zr 4d": {"electrons_per_atom": 1.7, "centre_eV": -3.71, "lower_mark_eV": -6.1, "upper_mark_eV": -1.5}, "Ir 5d": {"electrons_per_atom": 6.0, "centre_eV": -5.04, "lower_mark_eV": -6.5, "upper_mark_eV": -0.3}, "O 2p": {"electrons_per_atom": 4.9, "centre_eV": -2.83, "lower_mark_eV": -5.8, "upper_mark_eV": -1.0}}, "shares_within_0.3_eV_of_the_valence_band_top_percent": {"O 2p": 61, "Ir 5d": 34, "Zr 4d": 2, "Ca 3d": 1, "the rest": 2}, "shares_within_0.3_eV_of_the_conduction_band_bottom_percent": {"Ir 5d": 50, "O 2p": 43, "Zr 4d": 3, "Ca 3d": 2, "the rest": 3}, "shares_of_the_highest_filled_state_percent": {"O 2p": 63, "Ir 5d": 33, "Zr 4d": 1, "Ca 3d": 1, "the rest": 2}, "shares_of_the_lowest_empty_state_percent": {"Ir 5d": 53, "O 2p": 37, "Ca 3d": 5, "Zr 4d": 3, "the rest": 2}}, "structure": {"cell": {"a": 5.322, "c": 9.85}, "sites": [["Ca", "2b", 0, 0, 0], ["Zr", "2c", "1/3", "2/3", 0.25], ["Ir", "2d", "2/3", "1/3", 0.25], ["O", "12i", 0.0233, 0.3744, 0.6409]], "relaxed_in": "r²SCAN", "starting_structure": "a calculated one from the Alexandria database"}, "ground_state": {"method": "r²SCAN", "program": "our DFT code", "energy_above_hull_meV_per_atom": 75, "magnetic_order": "antiferromagnetic", "kind_of_order_is_decided_in_this_method": false}, "notes_on_the_results": {"notes": ["The remaining notes are on the crystal's structure and ground state.", "The magnetic order is undecided, since the states that were compared may fill their orbitals differently.", "The ground state's band edges weren't searched for again with spin–orbit coupling, so its gap with that may be too wide.", "Without a U, the gap in r²SCAN of a compound with moments on an open d shell can be several times too narrow."]}, "run_times": {"this_property": ["Our DFT code, r²SCAN single point with density of states, 2 runs (36 atoms, 72 k-points, 396-point k-mesh for the density of states, spin-polarised): 1.9 to 2.5 min each on 16 vCPUs.", "Of these, the runs added for the analysis of the shells (methods run: r²SCAN) used 41 vCPU-minutes.", "Of these, the runs added for the analysis of the band edges (methods run: r²SCAN) used 31 vCPU-minutes.", "A calculation may also rest on runs that weren't added for it."]}}